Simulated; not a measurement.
{"step": "CCCC* → CCC* + C*", "face": "C54-TiSi₂(111)", "about": "Part of a survey of atoms and small clusters of C, B, Si and P, some with N or O, which a precursor or co-reactant might leave in the thermal atomic layer deposition of TiSi2 on itself. The slab was cut from the crystal at rev-vdW-DF2's lattice (a = 4.805, b = 8.267, c = 8.541 Å), and is 6.9 Å thick, with its lowest 42% of atoms held and Si outermost. In rev-vdW-DF2 it had the lowest surface energy of 26 endings of 9 low-index faces that aren't polar, each in its smallest cell, at chemical potentials midway between those of the film's equilibria with its two neighbouring solids. In rev-vdW-DF2's tests of this slab with Cl, CO and an adatom, a finer k-mesh than the energies' moved an energy of adsorption by up to 0.01 eV (1.1%), a wider cell (where the site was the same) by 0.006 eV (0.5%), and more held layers by 0.04 eV (3.5%), where the percentages are of those energies' mean size. The film is taken to be this form of the crystal, though it may grow in another, or be amorphous.", "method": "Plane-wave PAW DFT in our DFT code. rev-vdW-DF2 made the structures and vibrations, from starts that learned potentials proposed, and r²SCAN+rVV10, optB88-vdW and RPBE are single points on those structures. optB88-vdW is close kin to rev-vdW-DF2, so their agreement shows little, and RPBE has no dispersion, so it binds large fragments too weakly. A star marks what is adsorbed. Each fragment is alone in its cell on a clean face, where a film that grows is crowded and rough. Energies are electronic, with no zero-point energy unless they say so. The slab is Ti24Si48, with its lowest 30 atoms held, in a cell of 1.36 nm² by 22.5 Å, with a dipole correction. Its k-mesh is 2×2 shifted for structures and 3×3 for energies, which are extrapolated from a Gaussian smearing of 0.2 eV. Each energy had a search for lower electronic states. rev-vdW-DF2's also tested for a magnet, and the other methods have spin only where it found one. Wavenumbers are with the slab held still, so by the reduced mass the stretch of a bond to one of its atoms is too low, by up to about half where that atom is much the lighter. Reactants and products are each at their lowest found, and apart, from runs that aren't among those timed here. Atoms count as bonded within 1.22 times the sum of their covalent radii plus 0.1 Å, and hollows of different stacking aren't told apart.", "search": "The learned potential PET-MAD began 18 scans and 40 guesses with the bonds half made, and refined the lowest, which it also tried at 24 other places. Another learned potential climbed from 32 copies of the lowest tops. DFT tried 3 of the lowest paths, and a lower one may exist. Moves between sites and conformers are taken to be faster than the step. One calculator jumped between all these structures, which is the likely cause of any warning on its trajectory's energy.", "known_errors": ["Against 15 barriers of small molecules on Ru, Rh, Ir and NiAl, derived from measurements (three are those of functionals that match molecular beams, one of them RPBE), the mean absolute error was 0.41 eV (46% of the mean size) in rev-vdW-DF2, 0.50 (55%) in r²SCAN+rVV10, 0.35 (39%) in optB88-vdW and 0.16 (18%) in RPBE. On average rev-vdW-DF2 put the 7 from the gas 0.56 eV (77%) too low, the 5 splittings on the surface 0.29 eV (31%) too low and the 3 recombinations 0.28 eV (22%) too high. In rev-vdW-DF2, 29 differences between them of over 0.2 eV (0.87 on average) were 58% off, and 86% had the right sign. So rev-vdW-DF2 missed our pass mark (0.2 eV and 25%, with differences under 50% off and 85% right in sign). RPBE met it. Trends between faces are barely tested. No measured case had a halogen, a precursor or a large ligand, or was on Mo or a silicide.", "No measured case had B, Si, P, a bare cluster or a C–C scission, and the error in an energy of formation grows with each atom.", "A random 162 steps were searched again on PET-MAD alone, about three times as hard and from another seed. In rev-vdW-DF2 its top was over 0.1 eV lower (about 14% of a typical barrier) in 24, and that much higher in 11. Only 10 of the lower ones were converged saddles that lead to the products, and those were at most 0.5 eV lower.", "As a test of the program alone, VASP made r²SCAN+rVV10 single points on the same structures for 1099 steps of smaller fragments without spin. Its barriers differed from our DFT code's by a mean 0.004 eV (0.6% of their mean size), and by at most 0.03."], "outcome": "The top is a saddle that was converged on DFT's forces, with a negative curvature along its mode. DFT relaxations from its two sides gave the structures before and after it. Those could stop at 0.05 eV/Å, so either may be a shelf and no true minimum.", "top_above_the_reactants_eV": {"rev-vdW-DF2": 1.16, "r²SCAN+rVV10": 1.12, "optB88-vdW": 1.17, "RPBE": 1.15, "range": "0.05 eV, 4% of their mean size (0.05 eV without RPBE)"}, "reaction_energy_eV": {"rev-vdW-DF2": -0.51, "r²SCAN+rVV10": -0.49, "optB88-vdW": -0.46, "RPBE": -0.28, "range": "0.23 eV, 53% of their mean size (0.05 eV without RPBE)", "signs": "agree"}, "rates": {"about": "By transition-state theory, at kT/h over the highest in free energy of the top and the two sides, with no tunnelling, diffusion or count of equivalent paths. Where two fragments meet, a constant is per site, and is to be multiplied by both coverages. The adsorbate's atoms vibrate harmonically on a rigid slab, with imaginary modes and those under 50 cm⁻¹ raised to that, which understates the entropy of what is loosely bound.", "°C": [200, 300, 400], "forward": {"rev-vdW-DF2_zero_point_change_to_the_top_eV": -0.05, "rev-vdW-DF2_prefactor_over_the_top_at_300_°C_per_s": "1.3e+13", "log10_rate_constant_per_s": {"rev-vdW-DF2": [1.2, 3.3, 4.8], "r²SCAN+rVV10": [1.7, 3.7, 5.2], "optB88-vdW": [1.1, 3.2, 4.8], "RPBE": [1.3, 3.5, 5.0], "range": [0.6, 0.5, 0.4], "range_without_RPBE": [0.6, 0.5, 0.4]}}, "backward": {"rev-vdW-DF2_zero_point_change_to_the_top_eV": -0.02, "rev-vdW-DF2_prefactor_over_the_top_at_300_°C_per_s": "1.4e+13", "log10_rate_constant_per_s": {"rev-vdW-DF2": [-4.5, -1.4, 0.8], "r²SCAN+rVV10": [-3.8, -0.8, 1.3], "optB88-vdW": [-4.2, -1.1, 1.0], "RPBE": [-2.0, 0.7, 2.6], "range": [2.5, 2.1, 1.8], "range_without_RPBE": [0.7, 0.6, 0.5]}}}, "in_rev-vdW-DF2": {"apart": {"CCCC*": "C to 1 Si and 3 Ti; C to 2 Ti; C to 1 Si and 1 Ti; C to 2 Si and 1 Ti", "C*": "C to 3 Si and 2 Ti", "CCC*": "C to 2 Si and 2 Ti; C to 1 Si and 2 Ti; C to 1 Si and 3 Ti"}, "along_the_path": {"before": {"eV_against_the_top_on_the_structures_mesh": -0.7, "parting_C3–C4_Å": 1.46, "bonded": "C to 2 Si and 1 Ti; C to 1 Si and 1 Ti; C to 1 Si and 2 Ti; C to 2 Si and 2 Ti"}, "top": {"eV_against_the_top_on_the_structures_mesh": 0.0, "parting_C3–C4_Å": 2.01, "bonded": "C to 2 Si and 1 Ti; C to 1 Ti; C to 1 Si and 1 Ti; C to 2 Si and 2 Ti"}, "after": {"eV_against_the_top_on_the_structures_mesh": -1.21, "parting_C3–C4_Å": 3.57, "bonded": "C to 2 Si and 1 Ti; C to 1 Ti; C to 1 Si and 1 Ti; C to 2 Si and 2 Ti"}}, "at_the_top": {"bonds_to_the_slab_Å": {"C1–Si(s)": [1.84, 1.94], "C1–Ti(s)": [2.29], "C2–Ti(s)": [2.17], "C3–Si(s)": [1.85], "C3–Ti(s)": [2.38], "C4–Si(s)": [1.84, 1.84], "C4–Ti(s)": [2.23, 2.58]}, "own_bonds_Å": {"C1–C2": 1.35, "C2–C3": 1.32}, "bader_charge_e": -4.36, "bader_charges_e": {"C1": -1.36, "C2": -0.33, "C3": -0.77, "C4": -1.9}, "work_function_eV": {"clean": 4.68, "with_it": 4.78}, "d_band_centre_of_the_bonded_atoms_when_clean_eV": 1.1, "largest_move_of_a_slab_atom_Å": 0.74, "wavenumbers_cm-1": "471i 243 314 340 380 438 481 557 561 791 1214 1628", "structure_Å": "C1 0.00 0.00 0.72; C2 -0.64 -1.13 1.09; C3 -1.56 -2.03 0.78; C4 -3.39 -1.53 0.12; Ti(s) 0.05 -1.59 -0.91; Si(s) -0.94 0.82 -0.76; Si(s) 1.67 0.60 0.21; Si(s) -1.29 -3.75 0.16; Ti(s) -2.77 -0.82 -1.91; Ti(s) -5.73 -1.58 -0.96; Si(s) -3.75 -3.16 -0.64; Si(s) -4.02 0.20 0.24"}}, "notes_on_the_results": {"doubts": ["CCCC* moves an atom of the slab by 1.1 Å, so it doesn't simply lie on the face as that was cut.", "C* moves an atom of the slab by 1.31 Å, so it doesn't simply lie on the face as that was cut.", "CCC* moves an atom of the slab by 0.86 Å, so it doesn't simply lie on the face as that was cut."]}, "run_times": ["a search for a fragment's poses with the learned potential PET-MAD (76 atoms): 766 s on 16 vCPUs (Intel Xeon).", "a search for a step's saddles with the learned potential PET-MAD (76 atoms): 321 s on 16 vCPUs (AMD EPYC).", "rev-vdW-DF2 search for a saddle and its ends in our DFT code, with the learned potential PET-MAD choosing the steps, 2 runs (76 atoms): 270 to 2,401 s each on 16 vCPUs (AMD EPYC, Intel Xeon).", "rev-vdW-DF2 relaxation of a slab in our DFT code (72 atoms): 25 s on 16 vCPUs (AMD EPYC).", "rev-vdW-DF2 single point on a slab in our DFT code, with a search for lower electronic states, 3 runs (72 to 76 atoms): 15 to 445 s each on 16 vCPUs (AMD EPYC, Intel Xeon).", "r²SCAN+rVV10 single point on a slab in our DFT code, with a search for lower electronic states, 2 runs (72 to 76 atoms): 68 to 306 s each on 16 vCPUs (AMD EPYC, Intel Xeon).", "optB88-vdW single point on a slab in our DFT code, with a search for lower electronic states, 2 runs (72 to 76 atoms): 23 to 50 s each on 16 vCPUs (AMD EPYC).", "RPBE single point on a slab in our DFT code, with a search for lower electronic states, 2 runs (72 to 76 atoms): 31 to 102 s each on 16 vCPUs (AMD EPYC, Intel Xeon).", "searches for saddles and their ends with a learned potential, and not DFT (76 atoms): 21 s on one shared H100.", "rev-vdW-DF2 force constants of an adsorbate by finite differences in our DFT code (76 atoms): 258 s on 16 vCPUs (AMD EPYC)."]}